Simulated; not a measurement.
{"material": "amorphous Al₂Mg₂O₅ on Ge", "family": "amorphous insulators on silicon, germanium and other cubic channels", "design": {"channel": "Ge", "host": "Mg", "guest": "Al", "share": 0.5, "nitrogen": 0}, "what": "one periodic stack of amorphous Al₂Mg₂O₅ and Ge(001), with two interfaces", "formula": "Al34Mg34Ge88O101", "method": "A stack is periodic, with two abrupt interfaces on Ge(001), and has no native oxide, interlayer, hydrogen or fixed charge. The insulator has just enough extra anions to take the electrons of the faces' cut bonds. The insulator was melted and quenched between the faces by the learned potential PET-MAD, with every mass set to 25 u, under restraints that keep the channel whole, its back bonds free of anions, the anions apart and the film unpolarised. Then r²SCAN relaxed it for up to about eight steps at one k-point, with the channel's inner planes held, and lined up the two sides by the potentials at their atoms. The insulator's edges are medians over 6 cells of the glass alone, which PET-MAD quenched and r²SCAN relaxed. They are from PBE0 with 1/ε∞ of exact exchange, in one snapshot of PET-MAD's zero-point and 300 K vibrations. The channel's edges are HSE06's at r²SCAN's lattice, with the valence edge raised as spin–orbit coupling raises r²SCAN's. The code is our DFT code, but for the channel's lattice and spin–orbit shift and the glass's ε∞, which are VASP's.", "check_against_measurements": {"summary": "This method failed its check, against internal photoemission from one group on 12 channels and photoemission from seven groups on silicon. Between channels, a change in the insulator's conduction edge over the channel's valence edge was 0.68 eV off (root mean square), where 0.5 was allowed and predicting no change gives 0.70. A change of insulator was 0.69 eV off for electrons, against 0.64, and 0.87 for holes, against 0.92. Without silica, both were about twice as far off as predicting no change. Against internal photoemission, the conduction edges of insulators other than silica lay 0.5 eV too low on silicon, on average, and 0.5 eV too high on germanium. Barriers for holes were 0.7 eV too high on average, and Al₂O₃'s and HfO₂'s on silicon 0.9 to 2.3 eV too high. Nine of the alloy channels weren't compared, SiGe among them. The channel's gap, which the barrier for electrons subtracts, is unchecked, as are the density, the permittivity and the bonds.", "properties": {}}, "caveats": ["The potential feels no long-range field, and it sets where the ions near the interface end up, and so the interface's dipole. Melting eight pairs again in r²SCAN moved their mean barriers by up to 0.7 eV, and the standard errors leave that out.", "A stack has a gap if r²SCAN gives it over 0.3 eV at its one k-point. The others are averaged in, and the mean is unsound if they are the majority.", "By our own rule, a cell is partly crystallised if its cations' strongest Bragg peak is over half a perfect crystal's. Glassy ones have 0.15 to 0.4 of it, and some lie between.", "The hybrid's gaps of these glasses can miss those of real films by about 2 eV either way. Silica's is 9.9 eV against a measured 8.9 (Afanas'ev and Stesmans, 2000)."], "against_photoemission": "This very pair wasn't compared. In the check's Al₂O₃ on Ge, the insulator's conduction edge over the channel's valence edge is 0.58 eV above one group's measured value, and the barrier for holes is 0.48 eV above what follows from that group's gap of the insulator. This design may miss by another amount.", "this_stack": {"electron_barrier_ev": 2.672, "hole_barrier_ev": 3.302, "r2scan_gap_at_one_k_point_ev": 0.914}, "mean_of_all_stacks": {"electron_barrier_ev": 2.517, "hole_barrier_ev": 3.456, "percent_with_a_gap": 90.0}, "partly_crystallised": false, "strongest_bragg_peak_of_the_cations": 0.233, "mean_atom_of_the_channel_faces": {"bonds_to_insulator_anions": 2.0, "bonds_to_insulator_cations": 0.062, "bonds_along_the_face": 0.0, "share_with_under_four_bonds": 0.062}, "largest_force_left_ev_angstrom": 0.344, "quench_ps": 13.8, "structure_from_learned_potential": {"lattice_angstrom": [[11.361, 0.0, 0.0], [0.0, 11.361, 0.0], [0.0, 0.0, 31.934]], "sites_fractional": [["Ge", 0.0398, 0.0256, 0.4475], ["Ge", 0.2509, 0.2348, 0.4561], ["Ge", 0.9748, 0.4833, 0.4399], ["Ge", 0.2836, 0.776, 0.4466], ["Ge", 0.4941, 0.9796, 0.4359], ["Ge", 0.7682, 0.2762, 0.4421], ["Ge", 0.5454, 0.5216, 0.4488], ["Ge", 0.7482, 0.7386, 0.4371], ["Ge", 0.1334, 0.3696, 0.4069], ["Ge", 0.3735, 0.1303, 0.4023], ["Ge", 0.1395, 0.8808, 0.4014], ["Ge", 0.3872, 0.6226, 0.4056], ["Ge", 0.6317, 0.3825, 0.398], ["Ge", 0.8844, 0.1271, 0.4039], ["Ge", 0.6287, 0.8689, 0.3938], ["Ge", 0.8796, 0.6217, 0.3939], ["Ge", 0.0066, 0.2524, 0.358], ["Ge", 0.2551, 0.006, 0.3554], ["Ge", 0.0075, 0.7566, 0.3566], ["Ge", 0.2535, 0.4998, 0.3605], ["Ge", 0.5005, 0.2531, 0.3575], ["Ge", 0.7571, 0.0047, 0.3567], ["Ge", 0.4974, 0.744, 0.3547], ["Ge", 0.7505, 0.5025, 0.3523], ["Ge", 0.125, 0.125, 0.3113], ["Ge", 0.375, 0.375, 0.3113], ["Ge", 0.125, 0.625, 0.3113], ["Ge", 0.375, 0.875, 0.3113], ["Ge", 0.625, 0.125, 0.3113], ["Ge", 0.875, 0.375, 0.3113], ["Ge", 0.625, 0.625, 0.3113], ["Ge", 0.875, 0.875, 0.3113], ["Ge", 0.0, 0.0, 0.2668], ["Ge", 0.25, 0.25, 0.2668], ["Ge", 0.0, 0.5, 0.2668], ["Ge", 0.25, 0.75, 0.2668], ["Ge", 0.5, 0.0, 0.2668], ["Ge", 0.75, 0.25, 0.2668], ["Ge", 0.5, 0.5, 0.2668], ["Ge", 0.75, 0.75, 0.2668], ["Ge", 0.125, 0.375, 0.2224], ["Ge", 0.375, 0.125, 0.2224], ["Ge", 0.125, 0.875, 0.2224], ["Ge", 0.375, 0.625, 0.2224], ["Ge", 0.625, 0.375, 0.2224], ["Ge", 0.875, 0.125, 0.2224], ["Ge", 0.625, 0.875, 0.2224], ["Ge", 0.875, 0.625, 0.2224], ["Ge", 0.0, 0.25, 0.1779], ["Ge", 0.25, 0.0, 0.1779], ["Ge", 0.0, 0.75, 0.1779], ["Ge", 0.25, 0.5, 0.1779], ["Ge", 0.5, 0.25, 0.1779], ["Ge", 0.75, 0.0, 0.1779], ["Ge", 0.5, 0.75, 0.1779], ["Ge", 0.75, 0.5, 0.1779], ["Ge", 0.125, 0.125, 0.1334], ["Ge", 0.375, 0.375, 0.1334], ["Ge", 0.125, 0.625, 0.1334], ["Ge", 0.375, 0.875, 0.1334], ["Ge", 0.625, 0.125, 0.1334], ["Ge", 0.875, 0.375, 0.1334], ["Ge", 0.625, 0.625, 0.1334], ["Ge", 0.875, 0.875, 0.1334], ["Ge", 0.9949, 0.0042, 0.089], ["Ge", 0.2519, 0.2488, 0.0839], ["Ge", 0.9965, 0.5032, 0.0876], ["Ge", 0.247, 0.756, 0.0863], ["Ge", 0.4976, 0.003, 0.0881], ["Ge", 0.7386, 0.2582, 0.0873], ["Ge", 0.4881, 0.5097, 0.0872], ["Ge", 0.7504, 0.7495, 0.0909], ["Ge", 0.1174, 0.3783, 0.0397], ["Ge", 0.3865, 0.1246, 0.0378], ["Ge", 0.1253, 0.8913, 0.0436], ["Ge", 0.3656, 0.6346, 0.0371], ["Ge", 0.6117, 0.389, 0.0427], ["Ge", 0.854, 0.1146, 0.0453], ["Ge", 0.6194, 0.8674, 0.0485], ["Ge", 0.8871, 0.6489, 0.0449], ["Ge", 0.9759, 0.2437, 0.0046], ["Ge", 0.2624, 0.9915, 0.9943], ["Ge", 0.0078, 0.7794, 0.9926], ["Ge", 0.197, 0.5432, 0.9955], ["Ge", 0.498, 0.2634, 0.9911], ["Ge", 0.748, 0.9651, 0.0], ["Ge", 0.5229, 0.7422, 0.9957], ["Ge", 0.739, 0.5377, 0.0077], ["O", 0.0505, 0.2637, 0.6366], ["O", 0.6504, 0.3381, 0.7292], ["O", 0.2363, 0.8962, 0.885], ["Al", 0.1965, 0.2476, 0.6254], ["Mg", 0.6824, 0.147, 0.9163], ["O", 0.3766, 0.5676, 0.5762], ["O", 0.8282, 0.2636, 0.6809], ["Mg", 0.4739, 0.7122, 0.5836], ["O", 0.5183, 0.1937, 0.7837], ["O", 0.9701, 0.4548, 0.9044], ["Al", 0.1083, 0.1089, 0.757], ["Al", 0.3746, 0.8529, 0.9146], ["Al", 0.826, 0.3018, 0.8312], ["O", 0.6742, 0.3703, 0.8225], ["Al", 0.5808, 0.1304, 0.6023], ["Al", 0.6876, 0.3253, 0.6757], ["O", 0.4753, 0.9677, 0.8984], ["O", 0.8115, 0.8681, 0.6948], ["Al", 0.6218, 0.9093, 0.9122], ["O", 0.8011, 0.6396, 0.7298], ["O", 0.4671, 0.3488, 0.5735], ["Al", 0.7287, 0.5766, 0.616], ["O", 0.5242, 0.7879, 0.9414], ["O", 0.2667, 0.6041, 0.8021], ["Al", 0.8702, 0.9014, 0.5169], ["O", 0.3754, 0.2929, 0.9558], ["O", 0.3043, 0.3832, 0.879], ["O", 0.671, 0.4683, 0.6526], ["O", 0.6475, 0.8784, 0.7709], ["O", 0.1964, 0.0661, 0.9495], ["O", 0.7007, 0.0125, 0.6115], ["O", 0.2947, 0.1419, 0.8581], ["O", 0.2311, 0.1648, 0.5798], ["O", 0.2519, 0.8957, 0.6577], ["Mg", 0.3838, 0.2005, 0.5567], ["Al", 0.6633, 0.5176, 0.8381], ["Mg", 0.5012, 0.8122, 0.8298], ["Al", 0.2705, 0.0085, 0.6951], ["Mg", 0.4826, 0.9168, 0.5263], ["O", 0.2546, 0.6998, 0.7113], ["O", 0.9234, 0.9458, 0.7607], ["Mg", 0.5338, 0.6438, 0.899], ["Mg", 0.2593, 0.2105, 0.9177], ["O", 0.7589, 0.0079, 0.5319], ["Al", 0.1556, 0.762, 0.6691], ["O", 0.8511, 0.6522, 0.6383], ["O", 0.0062, 0.0071, 0.888], ["O", 0.1492, 0.3594, 0.8134], ["Mg", 0.9898, 0.922, 0.7024], ["Mg", 0.24, 0.9679, 0.8264], ["O", 0.4209, 0.285, 0.7092], ["O", 0.6852, 0.2388, 0.486], ["O", 0.2364, 0.4914, 0.944], ["O", 0.6813, 0.2169, 0.5657], ["Al", 0.4001, 0.4453, 0.6105], ["Al", 0.5099, 0.3229, 0.7512], ["Mg", 0.712, 0.6756, 0.5262], ["O", 0.1098, 0.2882, 0.9043], ["O", 0.0069, 0.5883, 0.4774], ["O", 0.7509, 0.6312, 0.813], ["O", 0.0898, 0.6753, 0.5588], ["O", 0.8049, 0.7909, 0.4852], ["Al", 0.4373, 0.0707, 0.8589], ["Al", 0.6438, 0.1158, 0.5164], ["O", 0.7492, 0.9936, 0.8935], ["O", 0.5547, 0.1682, 0.8681], ["O", 0.1518, 0.9459, 0.5776], ["O", 0.4215, 0.9698, 0.8156], ["O", 0.2377, 0.1932, 0.7624], ["O", 0.1417, 0.9903, 0.7242], ["O", 0.134, 0.8185, 0.8068], ["O", 0.9495, 0.0535, 0.6591], ["Mg", 0.8648, 0.0603, 0.8543], ["Mg", 0.898, 0.8805, 0.9131], ["O", 0.0277, 0.8436, 0.6384], ["O", 0.1646, 0.6322, 0.6388], ["Al", 0.7833, 0.7488, 0.8517], ["O", 0.6447, 0.0018, 0.9605], ["O", 0.0877, 0.0514, 0.8084], ["O", 0.6519, 0.6354, 0.4649], ["O", 0.7231, 0.5343, 0.5626], ["Mg", 0.1154, 0.0847, 0.5426], ["Mg", 0.3119, 0.9738, 0.6052], ["O", 0.044, 0.5543, 0.7769], ["Mg", 0.1945, 0.5432, 0.5878], ["O", 0.0782, 0.6345, 0.9811], ["O", 0.256, 0.3909, 0.6183], ["Al", 0.4184, 0.5703, 0.8016], ["Al", 0.3751, 0.4264, 0.925], ["O", 0.4401, 0.0846, 0.6203], ["Al", 0.7143, 0.898, 0.5743], ["O", 0.6409, 0.643, 0.986], ["Mg", 0.4114, 0.751, 0.7264], ["O", 0.5971, 0.6609, 0.6218], ["Mg", 0.1126, 0.2022, 0.8463], ["O", 0.9687, 0.0705, 0.5736], ["O", 0.3951, 0.8803, 0.4662], ["Al", 0.0045, 0.9066, 0.8061], ["Mg", 0.4626, 0.1463, 0.6768], ["O", 0.7796, 0.2916, 0.8915], ["O", 0.6157, 0.2569, 0.9561], ["O", 0.7614, 0.165, 0.811], ["O", 0.0065, 0.2049, 0.7317], ["Mg", 0.3197, 0.3108, 0.8199], ["O", 0.7197, 0.5308, 0.8878], ["O", 0.3909, 0.7388, 0.8762], ["O", 0.4157, 0.0059, 0.7146], ["Al", 0.124, 0.6083, 0.5107], ["Mg", 0.3654, 0.4423, 0.5261], ["O", 0.7222, 0.0729, 0.7265], ["O", 0.6115, 0.2097, 0.65], ["O", 0.5834, 0.0111, 0.4785], ["Mg", 0.7679, 0.0321, 0.6695], ["Mg", 0.651, 0.7043, 0.7558], ["O", 0.3238, 0.8709, 0.9673], ["O", 0.3347, 0.2718, 0.4995], ["O", 0.5073, 0.4939, 0.9294], ["Mg", 0.6648, 0.4041, 0.9263], ["Al", 0.6201, 0.2223, 0.8233], ["Mg", 0.7944, 0.2299, 0.7468], ["Al", 0.9428, 0.2959, 0.9054], ["O", 0.9968, 0.9577, 0.4947], ["Mg", 0.2101, 0.8024, 0.5532], ["O", 0.871, 0.382, 0.462], ["Al", 0.9695, 0.2054, 0.6764], ["O", 0.8816, 0.3708, 0.7837], ["O", 0.3722, 0.8461, 0.5664], ["O", 0.4254, 0.4205, 0.7827], ["O", 0.2019, 0.4869, 0.525], ["O", 0.88, 0.8652, 0.8361], ["O", 0.2532, 0.1633, 0.6728], ["O", 0.6396, 0.7931, 0.8703], ["O", 0.7992, 0.4854, 0.9603], ["Mg", 0.6281, 0.385, 0.5462], ["Al", 0.2694, 0.2732, 0.7165], ["Al", 0.5559, 0.579, 0.6671], ["O", 0.184, 0.3995, 0.7142], ["Mg", 0.0542, 0.3705, 0.7582], ["O", 0.0265, 0.7465, 0.7074], ["Mg", 0.8706, 0.5478, 0.7741], ["O", 0.9485, 0.2266, 0.8531], ["Mg", 0.9716, 0.7202, 0.6008], ["Al", 0.855, 0.5588, 0.9139], ["O", 0.0547, 0.8392, 0.9434], ["Mg", 0.2243, 0.7202, 0.8543], ["Al", 0.1238, 0.9566, 0.917], ["O", 0.8563, 0.8729, 0.9758], ["Mg", 0.8191, 0.1291, 0.5795], ["O", 0.8508, 0.8223, 0.5654], ["Mg", 0.136, 0.6967, 0.7578], ["Mg", 0.2508, 0.5311, 0.6813], ["O", 0.2166, 0.7311, 0.4934], ["O", 0.423, 0.5057, 0.6602], ["O", 0.5511, 0.6756, 0.7071], ["O", 0.1431, 0.1241, 0.4764], ["Mg", 0.5232, 0.0181, 0.7638], ["O", 0.5202, 0.5623, 0.8426], ["O", 0.8649, 0.7073, 0.8977], ["O", 0.9228, 0.2286, 0.9551], ["O", 0.5162, 0.0843, 0.5476], ["Al", 0.1453, 0.5146, 0.8164], ["Al", 0.7725, 0.9367, 0.7461], ["O", 0.5197, 0.4658, 0.4985], ["Al", 0.0292, 0.9805, 0.6131], ["O", 0.6084, 0.8073, 0.5505], ["Al", 0.8713, 0.7178, 0.6907], ["Al", 0.1386, 0.446, 0.8998], ["O", 0.4731, 0.7066, 0.7816], ["O", 0.1371, 0.5716, 0.8671]]}, "structure_after_r2scan": {"lattice_angstrom": [[11.361, 0.0, 0.0], [0.0, 11.361, 0.0], [0.0, 0.0, 31.934]], "sites_fractional": [["Ge", 0.033, 0.0212, 0.4461], ["Ge", 0.2414, 0.2294, 0.4526], ["Ge", 0.966, 0.4767, 0.4398], ["Ge", 0.2788, 0.7737, 0.4449], ["Ge", 0.4862, 0.978, 0.4359], ["Ge", 0.7614, 0.2714, 0.4449], ["Ge", 0.545, 0.5235, 0.4491], ["Ge", 0.7512, 0.7418, 0.4421], ["Ge", 0.128, 0.3696, 0.4063], ["Ge", 0.3695, 0.1277, 0.401], ["Ge", 0.1353, 0.8789, 0.4006], ["Ge", 0.3871, 0.6224, 0.4054], ["Ge", 0.6304, 0.3807, 0.3993], ["Ge", 0.8781, 0.1254, 0.4046], ["Ge", 0.6285, 0.8678, 0.3967], ["Ge", 0.8742, 0.6224, 0.3957], ["Ge", 0.0026, 0.25, 0.3578], ["Ge", 0.2522, 0.0031, 0.3544], ["Ge", 0.004, 0.753, 0.3561], ["Ge", 0.2519, 0.4987, 0.3596], ["Ge", 0.4997, 0.2524, 0.3569], ["Ge", 0.7541, 0.002, 0.3566], ["Ge", 0.4993, 0.7446, 0.3549], ["Ge", 0.7485, 0.5016, 0.3527], ["Ge", 0.125, 0.125, 0.3113], ["Ge", 0.375, 0.375, 0.3113], ["Ge", 0.125, 0.625, 0.3113], ["Ge", 0.375, 0.875, 0.3113], ["Ge", 0.625, 0.125, 0.3113], ["Ge", 0.875, 0.375, 0.3113], ["Ge", 0.625, 0.625, 0.3113], ["Ge", 0.875, 0.875, 0.3113], ["Ge", 0.0, 0.0, 0.2668], ["Ge", 0.25, 0.25, 0.2668], ["Ge", 0.0, 0.5, 0.2668], ["Ge", 0.25, 0.75, 0.2668], ["Ge", 0.5, 0.0, 0.2668], ["Ge", 0.75, 0.25, 0.2668], ["Ge", 0.5, 0.5, 0.2668], ["Ge", 0.75, 0.75, 0.2668], ["Ge", 0.125, 0.375, 0.2224], ["Ge", 0.375, 0.125, 0.2224], ["Ge", 0.125, 0.875, 0.2224], ["Ge", 0.375, 0.625, 0.2224], ["Ge", 0.625, 0.375, 0.2224], ["Ge", 0.875, 0.125, 0.2224], ["Ge", 0.625, 0.875, 0.2224], ["Ge", 0.875, 0.625, 0.2224], ["Ge", 0.0, 0.25, 0.1779], ["Ge", 0.25, 0.0, 0.1779], ["Ge", 0.0, 0.75, 0.1779], ["Ge", 0.25, 0.5, 0.1779], ["Ge", 0.5, 0.25, 0.1779], ["Ge", 0.75, 0.0, 0.1779], ["Ge", 0.5, 0.75, 0.1779], ["Ge", 0.75, 0.5, 0.1779], ["Ge", 0.125, 0.125, 0.1334], ["Ge", 0.375, 0.375, 0.1334], ["Ge", 0.125, 0.625, 0.1334], ["Ge", 0.375, 0.875, 0.1334], ["Ge", 0.625, 0.125, 0.1334], ["Ge", 0.875, 0.375, 0.1334], ["Ge", 0.625, 0.625, 0.1334], ["Ge", 0.875, 0.875, 0.1334], ["Ge", 0.9969, 0.003, 0.0893], ["Ge", 0.255, 0.2445, 0.0851], ["Ge", 0.999, 0.5011, 0.0888], ["Ge", 0.2497, 0.7537, 0.0871], ["Ge", 0.4997, 0.0002, 0.0893], ["Ge", 0.7411, 0.2542, 0.0882], ["Ge", 0.4909, 0.5059, 0.0875], ["Ge", 0.7531, 0.7464, 0.0914], ["Ge", 0.1226, 0.3757, 0.0421], ["Ge", 0.3877, 0.117, 0.0387], ["Ge", 0.1273, 0.887, 0.0446], ["Ge", 0.3697, 0.632, 0.0378], ["Ge", 0.6151, 0.3822, 0.0436], ["Ge", 0.854, 0.111, 0.0452], ["Ge", 0.6217, 0.8654, 0.0498], ["Ge", 0.89, 0.6429, 0.0458], ["Ge", 0.9781, 0.2426, 0.0065], ["Ge", 0.2674, 0.9807, 0.995], ["Ge", 0.0118, 0.7726, 0.9955], ["Ge", 0.2023, 0.5365, 0.9986], ["Ge", 0.5058, 0.2516, 0.9939], ["Ge", 0.7516, 0.9571, 0.0007], ["Ge", 0.5298, 0.7366, 0.9976], ["Ge", 0.7437, 0.5289, 0.0103], ["O", 0.0288, 0.2314, 0.6325], ["O", 0.643, 0.3033, 0.7246], ["O", 0.2399, 0.8854, 0.8847], ["Al", 0.1779, 0.2296, 0.6222], ["Mg", 0.6863, 0.1298, 0.9165], ["O", 0.3647, 0.5535, 0.577], ["O", 0.7962, 0.217, 0.6571], ["Mg", 0.465, 0.6973, 0.5814], ["O", 0.5238, 0.1759, 0.7846], ["O", 0.9771, 0.4383, 0.9071], ["Al", 0.0509, 0.0736, 0.7541], ["Al", 0.3772, 0.8386, 0.915], ["Al", 0.8337, 0.2814, 0.8315], ["O", 0.6823, 0.3505, 0.8237], ["Al", 0.5574, 0.1106, 0.6024], ["Al", 0.6668, 0.2996, 0.6693], ["O", 0.479, 0.9509, 0.8974], ["O", 0.8029, 0.8387, 0.6981], ["Al", 0.6251, 0.8923, 0.9121], ["O", 0.8007, 0.6099, 0.7314], ["O", 0.4508, 0.3351, 0.5694], ["Al", 0.7188, 0.5591, 0.6151], ["O", 0.532, 0.7766, 0.9431], ["O", 0.2773, 0.5884, 0.8044], ["Al", 0.8697, 0.9161, 0.5241], ["O", 0.3797, 0.2825, 0.9609], ["O", 0.3158, 0.3706, 0.8856], ["O", 0.6634, 0.448, 0.6511], ["O", 0.6534, 0.8478, 0.7761], ["O", 0.2029, 0.054, 0.95], ["O", 0.6745, 0.9951, 0.6141], ["O", 0.3023, 0.1326, 0.8562], ["O", 0.2132, 0.1552, 0.5754], ["O", 0.242, 0.8688, 0.6582], ["Mg", 0.3655, 0.19, 0.5506], ["Al", 0.6695, 0.4966, 0.8407], ["Mg", 0.5313, 0.807, 0.8226], ["Al", 0.2534, 0.987, 0.6934], ["Mg", 0.474, 0.9077, 0.5262], ["O", 0.2461, 0.6693, 0.7094], ["O", 0.9234, 0.9386, 0.7602], ["Mg", 0.5342, 0.63, 0.9008], ["Mg", 0.2674, 0.2007, 0.9178], ["O", 0.7346, 0.9906, 0.5312], ["Al", 0.1468, 0.7381, 0.6682], ["O", 0.8424, 0.6293, 0.6392], ["O", 0.0047, 0.9912, 0.8918], ["O", 0.1697, 0.3502, 0.8166], ["Mg", 0.9784, 0.8951, 0.6965], ["Mg", 0.24, 0.9471, 0.8238], ["O", 0.3917, 0.2591, 0.7173], ["O", 0.6799, 0.2395, 0.4906], ["O", 0.2399, 0.4808, 0.9478], ["O", 0.6704, 0.2011, 0.5689], ["Al", 0.3863, 0.4251, 0.6082], ["Al", 0.5032, 0.3008, 0.7509], ["Mg", 0.7122, 0.6675, 0.5274], ["O", 0.1183, 0.2739, 0.904], ["O", 0.9927, 0.5793, 0.4787], ["O", 0.7569, 0.6088, 0.8157], ["O", 0.0829, 0.6644, 0.557], ["O", 0.8088, 0.7891, 0.4911], ["Al", 0.4408, 0.0535, 0.8575], ["Al", 0.6365, 0.1104, 0.5197], ["O", 0.7534, 0.9747, 0.8938], ["O", 0.5572, 0.1519, 0.8687], ["O", 0.1285, 0.9313, 0.5765], ["O", 0.4263, 0.9535, 0.8141], ["O", 0.1568, 0.1883, 0.7582], ["O", 0.1208, 0.9727, 0.7201], ["O", 0.1372, 0.7969, 0.8053], ["O", 0.9215, 0.0197, 0.6524], ["Mg", 0.874, 0.0423, 0.8553], ["Mg", 0.9021, 0.8637, 0.9154], ["O", 0.0183, 0.8192, 0.6386], ["O", 0.1425, 0.6097, 0.6371], ["Al", 0.7879, 0.7276, 0.8532], ["O", 0.6487, 0.9878, 0.9607], ["O", 0.0791, 0.0248, 0.8086], ["O", 0.6513, 0.6354, 0.4672], ["O", 0.7186, 0.5212, 0.5619], ["Mg", 0.0917, 0.0733, 0.5409], ["Mg", 0.2939, 0.9481, 0.6048], ["O", 0.0477, 0.5385, 0.7808], ["Mg", 0.1866, 0.5321, 0.5843], ["O", 0.08, 0.6243, 0.9866], ["O", 0.239, 0.3747, 0.6181], ["Al", 0.4276, 0.5515, 0.8056], ["Al", 0.382, 0.4179, 0.9313], ["O", 0.4195, 0.0531, 0.6214], ["Al", 0.7018, 0.8919, 0.574], ["O", 0.6509, 0.6413, 0.991], ["Mg", 0.4023, 0.7002, 0.729], ["O", 0.5851, 0.6405, 0.6215], ["Mg", 0.1238, 0.1886, 0.8396], ["O", 0.9332, 0.0455, 0.5681], ["O", 0.3865, 0.878, 0.4664], ["Al", 0.0057, 0.881, 0.8051], ["Mg", 0.4273, 0.1367, 0.6746], ["O", 0.7901, 0.2685, 0.8926], ["O", 0.6213, 0.2393, 0.958], ["O", 0.7651, 0.1446, 0.8117], ["O", 0.943, 0.1614, 0.7254], ["Mg", 0.3378, 0.3102, 0.8292], ["O", 0.728, 0.5082, 0.89], ["O", 0.3876, 0.7143, 0.8825], ["O", 0.3934, 0.0004, 0.7161], ["Al", 0.116, 0.6007, 0.5081], ["Mg", 0.3585, 0.4338, 0.523], ["O", 0.6991, 0.0397, 0.7275], ["O", 0.5623, 0.2084, 0.6469], ["O", 0.5688, 0.0169, 0.4788], ["Mg", 0.747, 0.9921, 0.6695], ["Mg", 0.6518, 0.6755, 0.7544], ["O", 0.3316, 0.8601, 0.9687], ["O", 0.3257, 0.2676, 0.4957], ["O", 0.5161, 0.4829, 0.936], ["Mg", 0.6717, 0.3872, 0.9293], ["Al", 0.6246, 0.2049, 0.8243], ["Mg", 0.7777, 0.1946, 0.7479], ["Al", 0.9543, 0.2776, 0.9049], ["O", 0.9931, 0.9598, 0.4949], ["Mg", 0.1959, 0.7952, 0.5485], ["O", 0.8674, 0.3744, 0.4638], ["Al", 0.9409, 0.1712, 0.6702], ["O", 0.8912, 0.3515, 0.7854], ["O", 0.3579, 0.8306, 0.5641], ["O", 0.4379, 0.4031, 0.7863], ["O", 0.1956, 0.4799, 0.5222], ["O", 0.8844, 0.8413, 0.8353], ["O", 0.2359, 0.1479, 0.6709], ["O", 0.6439, 0.774, 0.8712], ["O", 0.8041, 0.4727, 0.9635], ["Mg", 0.6206, 0.3692, 0.5433], ["Al", 0.2384, 0.2507, 0.7165], ["Al", 0.5447, 0.5531, 0.665], ["O", 0.1651, 0.3835, 0.7123], ["Mg", 0.0618, 0.3489, 0.7627], ["O", 0.0186, 0.7232, 0.7079], ["Mg", 0.8757, 0.5252, 0.7763], ["O", 0.9593, 0.2093, 0.8524], ["Mg", 0.9715, 0.6896, 0.6028], ["Al", 0.8613, 0.5412, 0.916], ["O", 0.0617, 0.8266, 0.9461], ["Mg", 0.2317, 0.7031, 0.8561], ["Al", 0.1278, 0.9437, 0.9177], ["O", 0.862, 0.8636, 0.9788], ["Mg", 0.816, 0.1484, 0.5968], ["O", 0.8499, 0.8283, 0.5725], ["Mg", 0.1304, 0.6741, 0.7561], ["Mg", 0.2335, 0.5025, 0.6761], ["O", 0.2062, 0.7246, 0.4906], ["O", 0.4128, 0.4779, 0.6591], ["O", 0.5464, 0.641, 0.7077], ["O", 0.1344, 0.1216, 0.4737], ["Mg", 0.5186, 0.0108, 0.7591], ["O", 0.5256, 0.5385, 0.8472], ["O", 0.8666, 0.6911, 0.9006], ["O", 0.9369, 0.2166, 0.9565], ["O", 0.5007, 0.0761, 0.5485], ["Al", 0.1538, 0.5029, 0.8183], ["Al", 0.7688, 0.9123, 0.7483], ["O", 0.5138, 0.4647, 0.498], ["Al", 0.9926, 0.9441, 0.6064], ["O", 0.5992, 0.7932, 0.5517], ["Al", 0.8657, 0.688, 0.6916], ["Al", 0.1458, 0.4316, 0.9019], ["O", 0.4825, 0.6822, 0.7831], ["O", 0.1447, 0.5566, 0.8694]]}, "definitions": "The barrier for holes is the channel's valence edge less the insulator's, and that for electrons is the insulator's conduction edge less the channel's. By our own rule, the glass's valence edge passes over one filled level for every 20 anions, which in oxides usually puts it 0.2 to 0.7 eV under the highest, and with nitrogen can put it further. Its conduction edge passes over up to as many empty levels that are spread over fewer than ten atoms.", "run_times": ["r²SCAN and HSE06 on the channel's crystal in our DFT code (8 atoms): 44 s on 16 vCPUs (Intel Xeon).", "melt, quench and vibrations of the glass with PET-MAD, 6 runs (126 atoms): 1,269 to 2,663 s each on 4 vCPUs (AMD EPYC, Intel Xeon).", "r²SCAN relaxation of the glass in our DFT code, 6 runs (126 atoms): 90 to 244 s each on 16 vCPUs (AMD EPYC, Intel Xeon).", "levels of the glass in our DFT code, once with HSE06 and twice with dielectric-dependent PBE0, 6 runs (126 atoms): 185 to 324 s each on 16 vCPUs (AMD EPYC).", "melt and quench of the insulator on the channel with PET-MAD, 10 runs (257 atoms): 629 to 1,171 s each on 16 vCPUs (AMD EPYC, Intel Xeon).", "r²SCAN relaxation of the stack in our DFT code, 10 runs (257 atoms): 228 to 508 s each on 16 vCPUs (AMD EPYC, Intel Xeon)."]}